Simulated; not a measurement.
{"formula": "Ba4BiIr3O12", "space_group": "C2/m", "property": "a calculation that gave no result", "of": {"calculation": "magnetocrystalline anisotropy", "settings": {"functional": "r2SCAN", "self-consistent": false}}, "method": {"name": "magnetocrystalline anisotropy, for the crystal as relaxed in r²SCAN", "program": "dft"}, "notes": ["The remaining notes are on the crystal's structure and ground state.", "The ground state's band edges weren't searched for again with spin–orbit coupling, so its gap with that may be too wide. The ground state's two gaps alone don't show whether spin–orbit coupling has inverted the bands.", "Without a U, r²SCAN can turn an insulating oxide or halide with moments into a metal.", "The magnetic orders were compared without spin–orbit coupling, which is strong on Ir, and can change which is lowest.", "r²SCAN can give a metal moments that are too large, or that the real one lacks, and can choose the wrong order."], "caution": "The crystal's structure or ground state is in some doubt; see the notes after the results.", "structure": {"cell": {"a": 10.283, "b": 5.903, "c": 29.777, "beta": 93.54}, "sites": [["Ba", "4i", -0.0078, 0, 0.2837], ["Ba", "4i", 0.0008, 0, 0.1297], ["Ba", "4i", 0.3238, 0, 0.9514], ["Ba", "4i", 0.3315, 0, 0.7964], ["Ba", "4i", 0.3323, 0, 0.5369], ["Ba", "4i", 0.343, 0, 0.3825], ["Bi", "2a", 0, 0, 0], ["Bi", "4i", 0.3289, 0, 0.667], ["Ir", "2c", 0, 0, 0.5], ["Ir", "4i", 0.0147, 0, 0.4153], ["Ir", "4i", 0.3185, 0, 0.2516], ["Ir", "4i", 0.3344, 0, 0.1667], ["Ir", "4i", 0.3482, 0, 0.0819], ["O", "4i", 0.1264, 0, 0.6338], ["O", "4i", 0.1628, 0, 0.4649], ["O", "4i", 0.1739, 0, 0.2024], ["O", "4i", 0.2072, 0, 0.0336], ["O", "4i", 0.4548, 0, 0.2988], ["O", "4i", 0.4961, 0, 0.1317], ["O", "8j", 0.058, 0.265, 0.9492], ["O", "8j", 0.0763, 0.2273, 0.5455], ["O", "8j", 0.0951, 0.2652, 0.7883], ["O", "8j", 0.1071, 0.235, 0.3845], ["O", "8j", 0.2243, 0.2409, 0.2825], ["O", "8j", 0.2402, 0.2703, 0.8789]], "relaxed_in": "r²SCAN", "starting_structure": "a measured one from the Crystallography Open Database"}, "ground_state": {"method": "r²SCAN", "program": "dft", "energy_above_hull_meV_per_atom": 1, "magnetic_order": "antiferromagnetic", "kind_of_order_is_decided_in_this_method": false}, "notes_on_the_results": {"notes": ["The anisotropy is not settled, since the spins' response to spin–orbit coupling could not be solved.", "The remaining notes are on the crystal's structure and ground state.", "The magnetic order is undecided, since the lowest states are too close to rank with confidence."]}, "run_times": {"this_calculation": ["r²SCAN single point with force-theorem magnetic anisotropy, stopped by an error (120 atoms, 49 k-points, spin-polarised): 35 min on 32 vCPUs (AMD EPYC)."]}}